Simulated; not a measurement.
{"formula": "Ti2Pt2SnSi", "space_group": "Pm", "property": "point defect", "of": {"defect": "Pt vacancy", "site": ["Pt", "1a", 0.4962, 0, 0.7466]}, "method": {"name": "r²SCAN supercell at one k-point, searched from several starting structures in PBEsol, corrected for its size, and set against HSE06's band edges", "program": "VASP 6.6.1, with our DFT code for the band edges and the permittivity, and pydefect 0.10.1 for the correction"}, "notes": ["The remaining notes are on the crystal's structure and ground state.", "In an intermetallic compound, boride, carbide or silicide of a transition metal, the gap in r²SCAN can be too wide as well as too narrow.", "With spin–orbit coupling a gap in r²SCAN is usually too narrow, so it needn't be nearer the real one than the gap without."], "caution": "Some of these results are doubtful; see the notes after them.", "structure": {"cell": {"a": 10.441, "b": 4.257, "c": 10.469, "beta": 109.44}, "sites": [["Ti", "1a", 0, 0, 0], ["Ti", "1a", 0.2426, 0, 0.7536], ["Ti", "1a", 0.4903, 0, 0.4848], ["Ti", "1a", 0.751, 0, 0.2467], ["Ti", "1b", 0.1201, 0.5, 0.3632], ["Ti", "1b", 0.3687, 0.5, 0.1199], ["Ti", "1b", 0.627, 0.5, 0.8765], ["Ti", "1b", 0.8658, 0.5, 0.6202], ["Pt", "1a", 0.239, 0, 0.9987], ["Pt", "1a", 0.4962, 0, 0.7466], ["Pt", "1a", 0.7326, 0, 0.4838], ["Pt", "1a", 0.9999, 0, 0.2391], ["Pt", "1b", 0.1178, 0.5, 0.6361], ["Pt", "1b", 0.3673, 0.5, 0.357], ["Pt", "1b", 0.635, 0.5, 0.1321], ["Pt", "1b", 0.882, 0.5, 0.8826], ["Sn", "1a", 0.4977, 0, -0.0001], ["Sn", "1a", 0.7478, 0, 0.7452], ["Sn", "1a", 0.9951, 0, 0.4955], ["Sn", "1b", 0.3669, 0.5, 0.6165], ["Si", "1a", 0.2455, 0, 0.243], ["Si", "1b", 0.1203, 0.5, 0.8757], ["Si", "1b", 0.619, 0.5, 0.3671], ["Si", "1b", 0.875, 0.5, 0.1223]], "relaxed_in": "r²SCAN", "starting_structure": "a calculated one from the Open Quantum Materials Database"}, "values": {"host_band_gap_eV": 1.43, "stable_charges": [0], "further_charges_may_be_stable": true, "transition_levels": [], "formation_energy_with_fermi_level_at_valence_band_top_eV": {"+2": 2.15, "+1": 1.89, "0": 1.77}, "formation_energy_with_fermi_level_in_mid_gap_eV": 1.77, "growth_for_these_energies": {"favours_the_defect": "most", "chemical_potentials_from_elements_at_0_K_eV": {"Pt": -1.61}, "in_equilibrium_with": ["the phases into which the crystal would decompose, in its place", "solid TiPtSi from the Materials Project", "solid TiSi from the Materials Project"]}, "opposite_growth": {"chemical_potentials_from_elements_at_0_K_eV": {"Pt": -0.78}, "in_equilibrium_with": ["the phases into which the crystal would decompose, in its place", "solid TiPtSi from the Materials Project", "solid TiPt₅Si (structure by analogy)"], "adds_to_formation_energy_eV": 0.84}}, "ground_state": {"method": "r²SCAN", "program": "our DFT code", "energy_above_hull_meV_per_atom": 27, "magnetic_order": "none"}, "notes_on_the_results": {"notes": ["Charges from +2 to −4 were calculated, in a supercell of 72 atoms whose images lie 10.4 Å apart. There, at one mean-value k-point, away from Γ, VASP relaxed 17 defect structures with PBEsol, and then, with r²SCAN, the best at each charge that the defect held. A relaxation stops, often at its first step in the second functional, once it is predicted to gain under 4 meV more in the first or 8 meV in the second, and that gain is counted. One that runs out of steps may have up to 50 meV left. The size correction (after Kumagai and Oba) uses a static permittivity of 23. Of three sites it is on the one that is lowest at a charge of 0, by 0.53 and 0.54 eV in PBEsol. Its other charges were started only there, and on another site its levels may differ. Of the eight sites that Pt has, only three were calculated.", "Aligned by the mean electrostatic potential, HSE06's valence-band top lies 0.21 eV below r²SCAN's, and its conduction-band bottom 0.22 eV above r²SCAN's, whose gap is 1.00 eV with the supercell's settings. These values leave out spin–orbit coupling, which narrows the ground state's gap by 0.12 eV. Unless it is said below, a deep level stays put while those edges move, so its depth changes by that edge's shift.", "The defect seems to be neutral at every Fermi level, with no level in the gap. No positive state was found to be stable in the gap (though the crossing (+1/0) lies only 0.12 eV inside the valence band). No negative state was found to be stable in the gap (though the crossing (0/−4) lies only 0.05 eV inside the conduction band).", "At a charge of 0, its 4 nearest Sn (at first 2.64 Å away) move about 0.2 Å inwards, and its 4 nearest Ti (at first 2.65 to 2.72 Å away) move by under 0.05 Å on average.", "These energies put the crystal 27 meV per atom above its competing phases of other formulas, which is within the functional's error, so it is taken as level with them, which narrows the chemical potentials' range or fixes them.", "These further numbers aren't settled. States at a charge of −1 and −2 aren't counted, since a carrier is too loosely held for this method to be trusted on its energy. If they are counted, then by r²SCAN's own states, at +2, +1, 0, −1, −2, −3 and −4, (0/−1) lies 0.14 eV below the conduction-band bottom, and (−1/−2) lies 0.06 eV below the conduction-band bottom. A carrier in a wide orbital is counted from its band edge there, and moves with it from r²SCAN to HSE06. The energy of so spread an electron depends on the cell. At its one k-point, the perfect crystal's lowest empty level lies 0.10 eV above the conduction-band bottom.", "A separate search, for the crystal's doping limits, found this defect lower, with a formation energy at the valence-band top of 4.45 eV at a charge of −2, though perhaps on another site. So a stable charge or a level may be missing or wrong here.", "These numbers aren't settled, and are only for information. With the Fermi level at the valence-band top, the formation energy came out at 7.72 eV at a charge of −4.", "At a charge of +2 and +1, where it isn't stable, the last carriers may be the band's own, which only so small a cell holds near the defect.", "The remaining notes are on the crystal's structure and ground state.", "The ground state's band edges weren't searched for again with spin–orbit coupling, so its gap with that may be too wide."], "on_the_method": {"known_error": "This sort of defect wasn't checked systematically, but donors' levels deeper than 0.1 eV were 0.4 eV from measured ones on average, and anion vacancies' 0.6 eV; formation energies were 0.5 eV off for Schottky and Frenkel pairs, nearly all in halides, and a like calculation of neutral oxygen vacancies was 0.8 eV off."}}, "run_times": {"this_property": ["Our DFT code, r²SCAN single point (24 atoms, 24 k-points): 27 s on 4 vCPUs (AMD EPYC).", "Our DFT code, HSE06 single point with band energies (24 atoms, 48 k-points, bands at 1 k-point): 5.6 min on 32 vCPUs (Intel Xeon).", "Our DFT code, r²SCAN single point with band energies (24 atoms, 48 k-points, bands at 4 k-points): 14 s on 16 vCPUs (AMD EPYC).", "Our DFT code, r²SCAN DFPT Γ-point phonons, permittivity and Born charges with their ground state (24 atoms, 60 k-points, further k-points of its own for the field's response): 6.5 min on 16 vCPUs (AMD EPYC).", "pydefect, finite-size charge corrections, 19 runs: 2 to 3 s each on 4 vCPUs (AMD EPYC), summing to 40 s.", "Its runs, timed or not, include those on the perfect crystal, and any on an element, but not those behind its hull of competing phases."]}}